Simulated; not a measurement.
{"formula": "Ag3PtCl8", "space_group": "C222", "property": "electric field gradients and quadrupole couplings", "method": {"name": "r²SCAN+rVV10", "program": "dft", "known_error": "In our tests on 74 crystals, none a known magnet or with a U, 83 quadrupole couplings lay typically 10% from the measured ones, but small ones can be far off, and in four salts with nearly degenerate d orbitals Fe's Mössbauer splittings were mostly 1.6 to 3 times too large."}, "notes": ["The gradients are for atoms at rest. Vzz is the tensor's principal value of largest size. A coupling is the size of eQVzz/h, for the isotope's tabulated quadrupole moment Q (Stone, IAEA, INDC(NDS)-0833, 2021). A site's number counts its element's sites in the structure's order.", "Spin–orbit coupling is left out, which can move the gradients at and beside Pt. In our tests it moved some heavy elements' by next to nothing, and Bi's in Bi₂Se₃ by over half.", "The gradients are those of the magnetic state, whose order, uneven filling of the orbitals or slight distortion can give a site a gradient or an asymmetry that the structure's symmetry forbids. Where it makes a site's atoms differ, the largest is given. An NQR line leaves out the hyperfine field of that order, which would split it.", "The remaining notes are on the crystal's structure and ground state.", "Without a U, r²SCAN+rVV10 can turn an insulating oxide or halide with moments into a metal.", "r²SCAN+rVV10 can give a metal moments that are too large, or that the real one lacks, and can choose the wrong order."], "caution": "Some of these results are doubtful; see the notes after them.", "values": {"sites": {"Ag1": {"Vzz_1e21_V_per_m2": 3.77, "asymmetry": 0.44}, "Ag2": {"Vzz_1e21_V_per_m2": -5.24, "asymmetry": 0.35}, "Pt": {"Vzz_1e21_V_per_m2": null}, "Cl1": {"Vzz_1e21_V_per_m2": 16.5, "asymmetry": 0.91, "Vzz_axis": "towards a neighbouring Ag", "isotope": "35Cl", "quadrupole_coupling_size_MHz": 32.7, "highest_NQR_line_MHz": 18.4}, "Cl2": {"Vzz_1e21_V_per_m2": 23.3, "asymmetry": 0.92, "Vzz_axis": "along b (towards a neighbouring Pt)", "isotope": "35Cl", "quadrupole_coupling_size_MHz": 46.0, "highest_NQR_line_MHz": 26.0}, "Cl3": {"Vzz_1e21_V_per_m2": 25.5, "asymmetry": 0.05, "Vzz_axis": "towards a neighbouring Pt", "isotope": "35Cl", "quadrupole_coupling_size_MHz": 50.3, "highest_NQR_line_MHz": 25.2}}}, "structure": {"cell": {"a": 6.987, "b": 10.76, "c": 7.652}, "sites": [["Ag", "2a", 0, 0, 0], ["Ag", "4k", 0.25, 0.25, 0.7634], ["Pt", "2d", 0, 0, 0.5], ["Cl", "4g", 0, 0.2403, 0], ["Cl", "4h", 0, 0.2169, 0.5], ["Cl", "8l", 0.2408, -0.0041, 0.711]], "relaxed_in": "r²SCAN+rVV10", "starting_structure": "a calculated one from the Alexandria database"}, "ground_state": {"method": "r²SCAN+rVV10", "program": "dft", "energy_above_hull_meV_per_atom": 27, "magnetic_order": "ferromagnetic"}, "notes_on_the_results": {"notes": ["In 10²¹ V/m², Vzz comes out as +2.33 (asymmetry 0.41) at Pt. That isn't given as a value, since it's what is left of large parts that cancel, on which our codes have disagreed.", "By Löwdin's projections, Cl1's p orbital along the axis of Vzz holds 1.69 electrons, and the two across it 1.92 each on average; Cl2's p orbital along the axis of Vzz holds 1.53 electrons, and the two across it 1.91 each on average; Cl3's p orbital along the axis of Vzz holds 1.52 electrons, and the two across it 1.93 each on average. These counts move charge from anions to cations, so they compare only between sites with like neighbours, and to about 0.03 electron. In our tests such counts followed large changes of a gradient, but not always those of about 10%.", "At Ag1 and Ag2, a coarser mesh of k-points may change the gradient by up to a quarter, or by 0.04 × 10²¹ V/m² where it is small.", "Where the asymmetry is near 1, Vzz's sign and axis say little.", "The remaining notes are on the crystal's structure and ground state.", "The ground state's Fermi level lies about 0.6 eV below a gap of about 0.4 eV, with 1 hole between them for every 12 atoms."]}, "run_times": {"this_property": ["r²SCAN+rVV10 single point with electric field gradients, 2 runs (12 atoms, spin-polarised): 94 s (360 k-points) and 3.0 min (700 k-points) on 16 vCPUs (Intel Xeon).", "r²SCAN+rVV10 single point (12 atoms, 360 k-points, spin-polarised): 1.7 min on 16 vCPUs (Intel Xeon).", "Together these used 1.7 vCPU-hours."]}}